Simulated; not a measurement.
{"formula": "C10H8N6O4Tl2", "space_group": "P2_1/c", "property": "electric field gradients and quadrupole couplings", "method": {"name": "r²SCAN+rVV10", "program": "dft", "known_error": "In our tests on 74 crystals, 83 quadrupole couplings of various elements lay typically 10% from the measured ones, and within 25% four times in five, though small ones can be far off."}, "notes": ["The gradients are for atoms at rest. Vzz is the tensor's principal value of largest size. A coupling is the size of eQVzz/h, for the isotope's tabulated quadrupole moment Q (Stone, IAEA, INDC(NDS)-0833, 2021). A site's number counts its element's sites in the structure's order.", "Spin–orbit coupling is left out, which can move the gradients at and beside Tl. In our tests it moved some heavy elements' by next to nothing, and Bi's in Bi₂Se₃ by over half.", "We haven't compared a gradient at Tl with measurement, so the known error doesn't cover it.", "Our tests had no ²H, and no ¹⁴N in a molecule. Where water or a CH₃, NH₃ or NH₄ group turns, a measured coupling is an average, and can be far smaller.", "The remaining notes are on the crystal's structure and ground state.", "The gap in r²SCAN+rVV10 is typically 20 to 30% too narrow, by our tests."], "caution": "Some of these results are doubtful; see the notes after them.", "structure": {"cell": {"a": 4.263, "b": 13.618, "c": 11.711, "beta": 102.07}, "sites": [["Tl", "4e", 0.2305, 0.1406, 0.4631], ["C", "4e", 0.0629, 0.7108, 0.7811], ["C", "4e", 0.2259, 0.6283, 0.7459], ["C", "4e", 0.3385, 0.6446, 0.6362], ["C", "4e", 0.4272, 0.0984, 0.0275], ["C", "4e", 0.4294, 0.5252, 0.378], ["O", "4e", 0.136, 0.5468, 0.901], ["O", "4e", 0.2854, 0.7282, 0.5924], ["N", "4e", 0.0795, 0.2245, 0.19], ["N", "4e", 0.2519, 0.5464, 0.8074], ["N", "4e", 0.4837, 0.5749, 0.5833], ["H", "4e", 0.1657, 0.098, 0.0149], ["H", "4e", 0.1673, 0.5314, 0.3594], ["H", "4e", 0.4869, 0.0414, 0.2014], ["H", "4e", 0.4857, 0.6712, 0.4451]], "relaxed_in": "r²SCAN+rVV10", "starting_structure": "a measured one from the Crystallography Open Database"}, "values": {"sites": {"Tl": {"Vzz_1e21_V_per_m2": -12.4, "asymmetry": 0.78}, "C1": {"Vzz_1e21_V_per_m2": -3.73, "asymmetry": 0.11}, "C2": {"Vzz_1e21_V_per_m2": 1.78, "asymmetry": 0.3}, "C3": {"Vzz_1e21_V_per_m2": 2.68, "asymmetry": 0.44}, "C4": {"Vzz_1e21_V_per_m2": 3.14, "asymmetry": 0.49}, "C5": {"Vzz_1e21_V_per_m2": 3.39, "asymmetry": 0.54}, "O1": {"Vzz_1e21_V_per_m2": 19.2, "asymmetry": 0.99, "isotope": "17O", "quadrupole_coupling_size_MHz": 11.9, "highest_NQR_line_MHz": 3.14}, "O2": {"Vzz_1e21_V_per_m2": -14.1, "asymmetry": 0.54, "isotope": "17O", "quadrupole_coupling_size_MHz": 8.7, "highest_NQR_line_MHz": 2.48}, "N1": {"Vzz_1e21_V_per_m2": -8.0, "asymmetry": 0.12, "Vzz_axis": "towards a neighbouring C", "isotope": "14N", "quadrupole_coupling_size_MHz": 3.95, "highest_NQR_line_MHz": 3.08}, "N2": {"Vzz_1e21_V_per_m2": -12.4, "asymmetry": 0.16, "Vzz_axis": "at 70° to its shortest bond (to O)", "isotope": "14N", "quadrupole_coupling_size_MHz": 6.12, "highest_NQR_line_MHz": 4.84}, "N3": {"Vzz_1e21_V_per_m2": -8.34, "asymmetry": 0.11, "Vzz_axis": "at 90° to its shortest bond (to C)", "isotope": "14N", "quadrupole_coupling_size_MHz": 4.12, "highest_NQR_line_MHz": 3.21}, "H1": {"Vzz_1e21_V_per_m2": 2.71, "asymmetry": 0.07, "isotope": "2H", "quadrupole_coupling_size_MHz": 0.187, "highest_NQR_line_MHz": 0.143}, "H2": {"Vzz_1e21_V_per_m2": 2.64, "asymmetry": 0.06, "isotope": "2H", "quadrupole_coupling_size_MHz": 0.182, "highest_NQR_line_MHz": 0.139}, "H3": {"Vzz_1e21_V_per_m2": 2.62, "asymmetry": 0.06, "isotope": "2H", "quadrupole_coupling_size_MHz": 0.181, "highest_NQR_line_MHz": 0.138}, "H4": {"Vzz_1e21_V_per_m2": 2.78, "asymmetry": 0.03, "isotope": "2H", "quadrupole_coupling_size_MHz": 0.192, "highest_NQR_line_MHz": 0.146}}}, "ground_state": {"method": "r²SCAN+rVV10", "program": "dft", "energy_above_hull_meV_per_atom": 363, "magnetic_order": "none"}, "notes_on_the_results": {"notes": ["By Löwdin's projections, N1's p orbital along the axis of Vzz holds 1.48 electrons, and the two across it 1.11 each on average; N2's p orbital along the axis of Vzz holds 1.53 electrons, and the two across it 1.01 each on average; N3's p orbital along the axis of Vzz holds 1.57 electrons, and the two across it 1.18 each on average. These counts move charge from anions to cations, so they compare only between sites with like neighbours, and to about 0.03 electron. In our tests such counts followed large changes of a gradient, but not always those of about 10%.", "Where the asymmetry is near 1, Vzz's sign and axis say little."]}, "run_times": {"this_property": ["r²SCAN+rVV10 single point with electric field gradients (60 atoms, 56 k-points): 24 s on 16 vCPUs (AMD EPYC).", "r²SCAN+rVV10 single point (60 atoms, 56 k-points): 39 s on 16 vCPUs (AMD EPYC).", "Together these used 17 vCPU-minutes."]}}